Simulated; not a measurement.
{"formula": "Mg30ZnCrO32", "space_group": "P4/mmm", "property": "magnetic ground state among collinear orders", "method": {"name": "r²SCAN+U (U = 1 eV on Cr)", "program": "dft", "known_error": "On oxides and halides with a U in our tests, it told rightly whether a magnet has a net moment or is an antiferromagnet in 158 of 184, missed measured ordered moments by 0.3 μB on average, and gave an order to 10 of 11 that really have none. Its competing phases and elements may have used any of our builds. Put on one zero, their energies agreed within 0.13 meV per atom in nine of ten, but about one magnetic run in fifty ended in another state."}, "notes": ["The moments are spins alone, and a site's is that within a sphere whose radius is about 0.4 of its atom's shortest bond.", "A label such as O7 counts that element's sites, in the structure's order.", "In our tests on oxides, the gap in r²SCAN with a U missed measured ones by 0.5 eV on average, and was about as often too wide as too narrow."], "caution": "Some of these results are doubtful; see the notes after them.", "structure": {"cell": {"a": 8.446, "c": 8.393}, "sites": [["Mg", "1a", 0, 0, 0], ["Mg", "1c", 0.5, 0.5, 0], ["Mg", "2e", 0, 0.5, 0.5], ["Mg", "2f", 0, 0.5, 0], ["Mg", "4j", 0.25, 0.25, 0], ["Mg", "4k", 0.2492, 0.2492, 0.5], ["Mg", "8s", 0.2497, 0, 0.2501], ["Mg", "8t", 0.2482, 0.5, 0.2507], ["Zn", "1b", 0, 0, 0.5], ["Cr", "1d", 0.5, 0.5, 0.5], ["O", "2g", 0, 0, 0.2465], ["O", "2h", 0.5, 0.5, 0.2531], ["O", "4i", 0, 0.5, 0.248], ["O", "4l", 0.2502, 0, 0], ["O", "4m", 0.2515, 0, 0.5], ["O", "4n", 0.2513, 0.5, 0], ["O", "4o", 0.2406, 0.5, 0.5], ["O", "8r", 0.2501, 0.2501, 0.2502]], "relaxed_in": "r²SCAN+U (U = 1 eV on Cr)", "starting_structure": "a calculated one from the Materials Project"}, "values": {"magnetic_order": "ferromagnetic", "kind_of_order_is_decided_in_this_method": false, "net_moment_μB_per_formula_unit": 4.0, "magnetisation_T": 0.078, "site_moments_μB": {"Cr": 3.15, "O7": 0.03}}, "ground_state": {"method": "r²SCAN+U", "program": "dft", "energy_above_hull_meV_per_atom": 28}, "notes_on_the_results": {"notes": ["The magnetic order is undecided, since the lowest states are too close to rank with confidence. One of them has opposed spins and no net moment, and the values are for another. The spins lie 8.4 Å or more apart and hardly couple, so they would be paramagnetic at all but the lowest temperatures.", "This is the lowest state found from six collinear starts. With the full k-points, and relaxed only where that promised a gain, the best other state, in which the share of Cr–Cr pairs that are opposed is none at 8.39 Å and half at 8.45 Å, lies within 0.1 meV per Cr of it. The gap depends on the order: in r²SCAN+U and on the same k-points, another state, with opposed spins and no net moment, has a gap that is 0.07 eV wider.", "The electrons with a U may settle in several states, and this is the lowest that a search found in this cell."]}}